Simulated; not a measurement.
{"material": "amorphous Al₅₃Hf₃₆Si₁₁ oxide", "nominal_atomic_percent": {"Al": 19.38, "Hf": 13.16, "O": 63.44, "Si": 4.02}, "how_its_cells_were_made": "The learned potential PET-MAD-S 1.6 cooled 6 melts of about 100 atoms (starting temperature 3900 to 4400 K) at 87 to 96 K/ps, with its pressure corrected to DFT's, to 45% of their starting temperature, and then to 300 K in a few ps. VASP, in r²SCAN+rVV10 without spin, then relaxed each glass's atoms and volume at 0 K. Springs kept the hot anions from pairing. So fast a quench leaves more disorder than a real glass has, and the composition may really crystallise or unmix.", "cell": "Number 5 of 6. One cell's values scatter about the glass's.", "atoms_in_the_cell": {"Al": 20, "Hf": 13, "O": 64, "Si": 4}, "structure": {"method": "A learned potential's quench, last relaxed in r²SCAN+rVV10 by our DFT code.", "cubic_cell_side_angstrom": 10.553, "positions_angstrom": {"Al": [[3.09, 8.55, 8.93], [6.94, 2.56, 4.22], [9.85, 9.74, 2.09], [6.76, 9.47, 8.89], [7.06, 10.28, 3.76], [2.03, 7.32, 6.72], [0.82, 4.4, 6.89], [9.99, 3.97, 4.09], [5.8, 9.39, 6.31], [0.59, 5.52, 9.3], [8.93, 6.96, 8.56], [6.58, 1.78, 7.36], [9.33, 1.34, 5.59], [1.8, 2.45, 4.68], [4.84, 8.04, 3.65], [1.01, 10.22, 7.0], [7.28, 5.29, 9.3], [3.11, 6.52, 0.81], [8.81, 1.28, 8.8], [8.92, 8.89, 5.92]], "Hf": [[10.23, 9.23, 9.49], [2.38, 9.72, 1.51], [4.15, 3.55, 6.61], [3.47, 3.79, 10.34], [3.16, 5.05, 3.88], [5.44, 6.58, 6.84], [7.34, 8.39, 1.27], [5.82, 5.19, 1.84], [0.62, 7.2, 3.76], [1.1, 1.91, 9.45], [7.97, 4.58, 6.33], [4.46, 2.18, 2.64], [0.69, 4.66, 1.53]], "O": [[7.01, 4.27, 0.15], [6.12, 8.25, 7.73], [3.67, 2.95, 4.39], [10.2, 5.62, 3.15], [10.09, 5.01, 0.08], [6.51, 0.05, 7.5], [8.48, 1.97, 7.12], [7.1, 2.12, 9.16], [3.53, 7.33, 7.71], [5.99, 9.02, 2.82], [3.68, 4.09, 2.04], [2.0, 9.06, 5.85], [0.69, 3.65, 8.5], [4.54, 6.42, 2.99], [5.08, 7.92, 5.37], [5.18, 2.59, 0.55], [0.02, 2.35, 4.93], [10.47, 0.55, 8.36], [6.24, 4.91, 7.9], [7.69, 1.92, 1.22], [6.29, 2.97, 5.98], [7.21, 6.25, 5.88], [4.39, 10.31, 5.7], [9.07, 8.4, 7.61], [10.05, 10.33, 5.98], [8.36, 10.21, 9.32], [1.16, 5.99, 7.58], [10.43, 7.21, 9.43], [2.08, 5.47, 10.37], [7.58, 6.97, 9.71], [3.67, 4.17, 8.41], [7.32, 9.39, 5.33], [9.87, 7.83, 4.97], [8.77, 5.24, 8.2], [10.02, 4.7, 5.84], [0.8, 8.95, 2.58], [2.19, 0.95, 7.52], [6.18, 9.24, 10.51], [10.13, 0.85, 1.95], [9.76, 3.33, 2.21], [3.31, 9.04, 3.52], [2.19, 0.73, 4.54], [4.75, 1.82, 7.6], [2.05, 6.28, 2.26], [9.35, 8.77, 0.7], [8.24, 3.76, 4.48], [8.07, 1.16, 4.42], [1.63, 3.06, 0.51], [4.37, 5.26, 5.61], [3.16, 1.8, 9.61], [3.29, 0.81, 1.83], [5.86, 1.12, 3.56], [4.58, 5.66, 0.26], [9.68, 2.07, 10.23], [1.42, 3.89, 3.6], [2.04, 6.5, 5.04], [3.04, 8.19, 0.2], [7.13, 6.56, 1.94], [2.15, 3.5, 6.16], [8.32, 9.53, 2.78], [1.17, 10.3, 0.02], [6.06, 3.61, 3.03], [1.44, 8.87, 8.2], [4.03, 9.99, 8.76]], "Si": [[3.62, 0.9, 8.32], [9.33, 2.06, 1.32], [6.74, 2.65, 0.12], [3.04, 9.96, 4.9]]}}, "density": {"method": "The volume that VASP's r²SCAN+rVV10 gave after the learned potential's quench.", "known_error": "It was 4% from the measured density (root mean square) in 45 oxide glasses and dense films.", "g_per_cm3": 5.65}, "thermal_conductivity": {"method": "Calculated by the harmonic theory of Allen and Feldman, in r²SCAN+rVV10 without spin, by our plane-wave PAW DFT code. That relaxed the cell's atoms again at its volume, to 0.003 eV/Å, and found its force constants by perturbation theory, at 500 eV and Γ. They were interpolated to 4×4×4 wavevectors, with the long-ranged forces of the Born charges. A mode's diffusivity sums its couplings to the others by the heat flux, and we gave that sum's delta function a Gaussian's standard deviation of 1.4 meV, which is four spacings of the lower half of the modes. The modes have Bose–Einstein statistics, and the structure is frozen at every temperature. Anharmonicity, the long free paths of sound waves, any electrons' heat and a film's interfaces are left out.", "known_error": "It usually reads low, and it failed its check on films. For about 55 bulk oxide glasses at room temperature, it gave a median 0.8 of the measured value, and 0.65 to 1.1 for eight in ten. About a quarter of those were measured as diffusivities, which we multiplied by our own heat capacities. For 19 oxide and nitride films the median was 0.8 too, but that range was 0.5 to 1.6, and it predicted the changes between one laboratory's films no better than assuming none. In–Zn and In–Ga–Zn oxides read 0.45 to 0.75, and no oxide of Hf or Zr could be checked. Other temperatures are nearly unchecked, and the cold values can be much lower still, as Si₃N₄'s was at 100 K.", "at_300_k_w_per_m_k": 0.858, "along_x_y_and_z_at_300_k_w_per_m_k": [0.864, 0.871, 0.838], "by_temperature_w_per_m_k": {"100 K": 0.347, "150 K": 0.526, "200 K": 0.669, "250 K": 0.777, "300 K": 0.858, "400 K": 0.962, "500 K": 1.02, "600 K": 1.06}}, "dielectric_response": {"method": "Perturbation theory in r²SCAN+rVV10 by our DFT code, on a shifted 2×2×2 mesh, with the ions' part from the harmonic modes at Γ. One soft mode can dominate that part in a cell.", "known_error": "These weren't themselves checked against measurements. In 356 oxide cells both constants were a median 2% above those of a method in VASP, whose static constant erred by about 25% against measured oxides. That one was 1.6 to 1.8 times too high for five of nine films with much La or Zr, and only 0.4 to 0.6 of the four highest measured constants, those of Nb₂O₅, SrTa₂O₆, LaLuO₃ and a bismuth borate.", "electronic_dielectric_constant": 3.33, "static_dielectric_constant": 11.1, "mean_born_charges_e": {"Al": 2.92, "Hf": 4.57, "O": -2.05, "Si": 3.33}}, "run_times": ["r²SCAN+rVV10 relaxation, perturbation theory with a field and Allen–Feldman sums in our DFT code (101 atoms): 572 s on 16 vCPUs (AMD EPYC)."]}